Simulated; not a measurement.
{"formula": "Hf6Sn2B", "space_group": "P-62m", "property": "Mössbauer parameters", "of": {"nucleus": "119Sn"}, "method": {"name": "r²SCAN", "program": "dft", "known_error": "In our tests its isomer shifts missed 27 measured ones by 0.12 mm/s on average, and its splittings were typically a quarter off, and too large for tin(II)."}, "notes": ["The parameters are for atoms at rest. Velocities are for the γ ray of 23.87 keV. The splitting has the sign of eQVzz, for the excited level's tabulated quadrupole moment Q of −132 mb (Stone, IAEA, INDC(NDS)-0833, 2021).", "The isomer shift is against CaSnO₃ or SnO₂, from the density at the nucleus by a straight line that is fitted to the measured shifts of 27 sites. How well it ranks similar crystals hasn't been tested.", "Spin–orbit coupling is left out, which can move the gradients at and beside Hf and Sn. In our tests it moved some heavy elements' by next to nothing, and Bi's in Bi₂Se₃ by over half."], "values": {"sites": {"Sn": {"isomer_shift_mm_per_s": 1.64, "quadrupole_splitting_mm_per_s": -0.78, "Vzz_1e21_V_per_m2": 9.43, "asymmetry": 0, "Vzz_axis": "along c"}}}, "structure": {"cell": {"a": 7.551, "c": 3.63}, "sites": [["Hf", "3f", 0.3894, 0, 0], ["Hf", "3g", 0.7698, 0, 0.5], ["B", "1a", 0, 0, 0], ["Sn", "2d", "1/3", "2/3", 0.5]], "relaxed_in": "r²SCAN", "starting_structure": "a guess, made by putting other elements into a known structure and scaling its cell"}, "ground_state": {"method": "r²SCAN", "program": "dft", "energy_above_hull_meV_per_atom": 0, "magnetic_order": "none"}, "notes_on_the_results": {"notes": ["By Löwdin's projections, Sn's valence shell holds 1.26 s and 3.14 p electrons, of which the p orbital along the axis of Vzz holds 0.96 electrons, and the two across it 1.09 each on average. These counts move charge from anions to cations, so they compare only between sites with like neighbours, and to about 0.03 electron. In our tests an imbalance of under 0.2 electron followed the gradient poorly. In a few test crystals an s electron was worth about +3.6 mm/s of shift, and a p electron −0.4."]}, "run_times": {"this_property": ["r²SCAN single point with electric field gradients (9 atoms, 2,783 k-points): 19 s on 16 vCPUs (AMD EPYC).", "r²SCAN single point with electric field gradients (9 atoms, 1,458 k-points): 63 s on 4 vCPUs (AMD EPYC).", "r²SCAN single point (9 atoms, 686 k-points): 42 s on 4 vCPUs (AMD EPYC).", "Together these used 12 vCPU-minutes."]}}